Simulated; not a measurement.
{"material": "amorphous SiO₂/largely crystalline HfO₂ with an oxide layer of 50% Tb and 50% Zr", "family": "dipole layers between amorphous silica and largely crystalline hafnia", "design": {"dopant": "Zr", "codopant": "Tb", "share": 50}, "added_cations_1e14_per_cm2": {"Tb": 3.63, "Zr": 3.63}, "method": "Learned potentials made this structure. NEP89 quenched the two films, and PET-MAD relaxed them, and then, with every mass set to 25 u, melted the middle of the stack at 5000 K, held it at 3200 K for 4.5 ps, cooled it to 1400 K in 9 ps and then to 100 K, and relaxed it. r²SCAN in our DFT code at 500 eV (PAW, Γ point, dipole correction) then relaxed it for up to 12 steps, towards 0.12 eV/Å. Atoms tagged 0 stayed where the potentials put them, and those tagged 2 moved as one body. The undoped stacks' and crystalline oxides' values were calculated beforehand in our DFT code, with the same PAW files. A threshold shift is the vacuum step of a blank, which is the same stack with a layer of HfO₂, less this stack's. The learned potential is poor for open 4f shells, so it melted Y in place of Tb, and only the DFT relaxation tells the two apart. There Tb is trivalent, with its 4f electrons held in the core, so their levels are left out of the gap.", "check_against_measurements": "This method missed its check: for six elements, differences between mean shifts were 0.32 V off, where 0.25 was allowed and predicting no change gives 0.44. That supports a large change's direction, and not its size. The other quantities are unchecked. No measured shift was compared for Tb. No measured shift was compared for Zr.", "limits": "There is no silicon channel, gate metal or fixed charge, and the layer was put at the interface by hand. The potentials have no explicit long-range electrostatics. PET-MAD's energies favour large dipoles more than r²SCAN's do, so it probably exaggerates differences between layers. The slab's free faces can set its gap. The melt's height is fixed by an assumed volume for each oxide, which the added thickness mostly repeats.", "note": "This is one small glass. Its step scatters from glass to glass by 0.6 to 1.2 V, depending on the layer, so only the mean of many is a prediction. A state's shares are as our DFT code divides it among the atoms, and another division would give other shares.", "caution": "Some of these results are doubtful; see the notes after them.", "zero_of_the_shifts": "The blank only adds HfO₂ to HfO₂, which should shift nothing, yet its vacuum step lies 0.26 ± 0.05 V from that of the stack with no layer, for an unknown cause. So the zero of these shifts is unsure by about that much, and those from the blank were mostly more negative than the measured ones.", "threshold_shift_of_all_cells_V": {"mean": -0.348, "standard_error": 0.06, "cells": 125, "mean_from_the_stack_with_no_layer": -0.085}, "r2SCAN": {"vacuum_step_hafnia_less_silica_eV": -1.179, "slab_gap_eV": 4.216, "highest_filled_state_shares": {"O": 0.94, "Si": 0.0, "Hf": 0.03, "Zr": 0.0, "Tb": 0.02}, "lowest_empty_state_shares": {"O": 0.42, "Si": 0.01, "Hf": 0.15, "Zr": 0.42, "Tb": 0.01}, "threshold_shift_V": -0.413, "largest_force_left_eV_per_angstrom": 0.107, "dopants": {"Tb": {"effective_coordination_number": 5.98, "oxygen_bond_angstrom": 2.282, "share_of_its_oxygens_on_Si": 0.14, "share_of_its_oxygens_on_Hf": 0.77}, "Zr": {"effective_coordination_number": 4.86, "oxygen_bond_angstrom": 2.037, "share_of_its_oxygens_on_Si": 0.25, "share_of_its_oxygens_on_Hf": 0.56}}, "Si_O_Si_bridges": 45, "oxygens_on_one_Si": 6, "O_O_bonds": 0}, "structure_from_the_learned_potentials": {"cell_angstrom": [10.5, 10.5, 29.0], "elements": "O O O Si O Si O Si O O O Si Si O Si O Si O O Si O O O Si Si O O O Si Si O Si O Si O Si O Si O Si O O Si O Si O O O O Si O O O O O O O O O O Si O Si O Si O O O O O Si O O O O O Hf O Hf Hf Hf Hf O O O O Hf O O Hf O O Hf O O Hf O O Hf O O O Hf O O O O Hf O Hf Hf O O O Hf O Hf O Hf O Hf O O Hf O O O O O O O O O O Hf Hf O Hf O Hf O O Hf O O Zr O Zr O O O O Zr O Tb Zr O O O Tb O O O O Tb Tb", "tags": "0001011001011100000101101101110001101010100110110100101011000011010100011111211122112121222222122211211121212212221112121112222121121121221221121111111111111111111111", "positions_angstrom": [[5.747, 2.725, 7.572], [1.735, 3.892, 5.603], [0.318, 4.396, 7.75], [6.397, 2.905, 9.074], [6.294, 5.914, 7.432], [5.353, 4.192, 11.494], [0.927, 4.122, 10.541], [0.259, 4.372, 6.122], [9.318, 0.576, 5.342], [6.889, 4.811, 11.399], [5.131, 6.697, 5.336], [0.526, 8.689, 11.85], [0.279, 5.016, 9.307], [9.302, 3.821, 12.095], [8.843, 1.992, 6.002], [10.344, 5.91, 5.719], [7.461, 5.685, 8.534], [9.013, 8.357, 5.982], [1.593, 8.544, 7.706], [6.87, 8.349, 10.366], [6.5, 4.325, 5.381], [5.419, 8.874, 9.926], [0.821, 10.224, 12.216], [5.953, 2.95, 5.983], [1.474, 7.936, 9.209], [8.715, 0.795, 12.108], [3.918, 0.04, 8.568], [9.293, 5.365, 10.022], [8.483, 5.038, 11.452], [4.149, 8.928, 8.937], [9.634, 3.344, 5.512], [9.035, 6.769, 6.184], [1.346, 0.962, 8.374], [0.441, 3.728, 12.09], [0.659, 2.184, 12.435], [6.416, 5.857, 5.803], [0.382, 8.57, 10.218], [2.049, 9.017, 6.223], [7.15, 1.663, 9.855], [10.226, 0.905, 8.405], [7.156, 6.897, 9.682], [4.352, 7.884, 7.675], [3.193, 3.701, 6.331], [1.181, 6.351, 9.146], [8.278, 7.706, 12.907], [0.735, 9.336, 5.366], [2.933, 8.316, 9.821], [5.444, 3.126, 12.718], [9.304, 1.963, 7.571], [8.28, 0.661, 10.538], [8.743, 6.346, 7.756], [9.842, 10.011, 7.678], [8.693, 6.229, 12.503], [4.4, 3.028, 5.418], [6.913, 8.176, 12.041], [3.531, 5.275, 6.812], [5.201, 3.452, 10.04], [1.127, 4.694, 13.263], [7.236, 1.981, 5.667], [2.794, 10.474, 6.331], [9.833, 9.723, 6.078], [7.792, 6.409, 5.228], [10.267, 0.846, 12.808], [10.082, 0.746, 14.381], [3.943, 6.858, 6.439], [9.725, 1.005, 9.899], [7.516, 4.09, 8.851], [3.922, 2.501, 18.152], [2.828, 7.73, 5.625], [3.059, 2.506, 7.454], [2.815, 0.906, 7.683], [7.862, 9.623, 10.147], [2.259, 5.371, 19.748], [5.692, 0.151, 19.684], [2.002, 3.627, 16.26], [5.478, 10.281, 15.807], [0.45, 5.508, 23.341], [7.093, 5.16, 14.822], [5.698, 3.777, 18.332], [0.443, 1.286, 19.709], [2.201, 8.172, 22.237], [7.449, 5.508, 23.341], [0.572, 2.518, 18.148], [2.166, 0.074, 19.953], [7.45, 6.761, 21.758], [3.744, 10.394, 17.961], [9.199, 8.172, 22.24], [7.786, 7.74, 17.927], [7.448, 4.037, 21.954], [5.696, 2.921, 22.244], [0.448, 9.287, 21.954], [9.198, 4.36, 23.769], [7.451, 0.256, 23.347], [7.447, 1.51, 21.766], [9.805, 3.451, 15.931], [0.449, 0.255, 23.348], [5.704, 9.609, 23.769], [2.199, 4.358, 23.771], [2.193, 3.858, 18.281], [2.21, 2.644, 20.102], [7.452, 9.289, 21.95], [5.689, 7.837, 19.892], [7.436, 6.489, 19.579], [9.582, 6.28, 15.915], [5.694, 1.553, 23.72], [9.226, 2.586, 20.082], [2.198, 6.801, 23.709], [0.45, 6.429, 19.581], [5.699, 6.803, 23.711], [3.948, 5.508, 23.34], [9.276, 9.18, 18.528], [3.946, 4.035, 21.951], [9.197, 9.607, 23.772], [9.201, 1.551, 23.72], [2.111, 9.158, 18.517], [2.626, 0.965, 15.415], [7.478, 1.201, 19.633], [2.197, 1.548, 23.722], [0.561, 4.965, 15.604], [5.697, 4.362, 23.766], [3.953, 1.188, 19.732], [0.626, 5.178, 17.834], [4.021, 5.157, 17.763], [2.197, 2.918, 22.246], [0.449, 6.76, 21.756], [3.95, 6.761, 21.756], [2.202, 9.606, 23.767], [5.687, 5.306, 19.754], [9.202, 6.801, 23.713], [9.175, 5.416, 19.654], [2.264, 7.901, 20.114], [0.449, 1.508, 21.764], [2.018, 6.435, 15.238], [3.563, 7.734, 17.885], [9.197, 2.92, 22.245], [3.978, 6.509, 19.587], [3.946, 1.509, 21.764], [5.702, 8.172, 22.237], [7.23, 5.207, 17.725], [3.951, 0.255, 23.347], [3.954, 9.288, 21.953], [5.696, 7.504, 16.157], [7.692, 6.523, 16.11], [0.449, 4.035, 21.954], [7.693, 10.341, 18.033], [5.692, 3.904, 14.532], [4.134, 5.049, 14.699], [4.195, 1.212, 16.38], [7.748, 7.921, 14.422], [1.571, 7.552, 12.353], [3.986, 7.59, 14.071], [7.328, 2.58, 18.185], [2.812, 6.199, 13.158], [0.455, 10.411, 17.922], [5.702, 8.768, 14.314], [3.83, 6.528, 16.095], [5.621, 2.661, 20.1], [5.471, 2.88, 16.196], [9.278, 0.067, 19.979], [9.168, 3.822, 18.083], [4.189, 5.284, 11.859], [9.15, 7.899, 20.12], [0.466, 7.912, 18.219], [9.553, 8.563, 12.533], [0.633, 1.64, 15.995], [5.809, 9.162, 17.943]]}, "structure_after_r2SCAN": {"cell_angstrom": [10.5, 10.5, 29.0], "elements": "O O O Si O Si O Si O O O Si Si O Si O Si O O Si O O O Si Si O O O Si Si O Si O Si O Si O Si O Si O O Si O Si O O O O Si O O O O O O O O O O Si O Si O Si O O O O O Si O O O O O Hf O Hf Hf Hf Hf O O O O Hf O O Hf O O Hf O O Hf O O Hf O O O Hf O O O O Hf O Hf Hf O O O Hf O Hf O Hf O Hf O O Hf O O O O O O O O O O Hf Hf O Hf O Hf O O Hf O O Zr O Zr O O O O Zr O Tb Zr O O O Tb O O O O Tb Tb", "tags": "0001011001011100000101101101110001101010100110110100101011000011010100011111211122112121222222122211211121212212221112121112222121121121221221121111111111111111111111", "positions_angstrom": [[5.747, 2.725, 7.572], [1.735, 3.892, 5.603], [0.318, 4.396, 7.75], [6.398, 2.906, 9.044], [6.294, 5.914, 7.432], [5.298, 4.172, 11.362], [0.888, 3.995, 10.48], [0.259, 4.372, 6.122], [9.318, 0.576, 5.342], [6.851, 4.772, 11.349], [5.131, 6.697, 5.336], [0.49, 8.62, 11.74], [0.283, 4.98, 9.299], [9.237, 3.715, 11.995], [8.843, 1.992, 6.002], [10.344, 5.91, 5.719], [7.461, 5.685, 8.534], [9.013, 8.357, 5.982], [1.593, 8.544, 7.706], [6.863, 8.338, 10.312], [6.5, 4.325, 5.381], [5.402, 8.86, 9.917], [0.793, 10.158, 12.083], [5.953, 2.95, 5.983], [1.477, 7.891, 9.184], [8.64, 0.738, 12.044], [3.918, 0.04, 8.568], [9.302, 5.35, 10.001], [8.451, 4.975, 11.398], [4.134, 8.928, 8.93], [9.634, 3.344, 5.512], [9.035, 6.769, 6.184], [1.346, 0.962, 8.374], [0.369, 3.595, 12.008], [0.564, 2.075, 12.457], [6.416, 5.857, 5.803], [0.328, 8.522, 10.113], [2.049, 9.017, 6.223], [7.12, 1.651, 9.816], [10.226, 0.905, 8.405], [7.152, 6.883, 9.664], [4.352, 7.884, 7.675], [3.193, 3.701, 6.331], [1.224, 6.295, 9.163], [8.282, 7.635, 12.828], [0.735, 9.336, 5.366], [2.922, 8.303, 9.812], [5.327, 2.999, 12.483], [9.304, 1.963, 7.571], [8.243, 0.637, 10.475], [8.743, 6.346, 7.756], [9.842, 10.011, 7.678], [8.699, 6.154, 12.448], [4.4, 3.028, 5.418], [6.92, 8.127, 11.972], [3.531, 5.275, 6.812], [5.156, 3.475, 9.906], [1.07, 4.575, 13.139], [7.236, 1.981, 5.667], [2.794, 10.474, 6.331], [9.833, 9.723, 6.078], [7.792, 6.409, 5.228], [10.19, 0.7, 12.724], [9.966, 0.446, 14.266], [3.943, 6.858, 6.439], [9.705, 1.005, 9.888], [7.516, 4.09, 8.851], [3.891, 2.255, 17.868], [2.828, 7.73, 5.625], [3.059, 2.506, 7.454], [2.815, 0.906, 7.683], [7.842, 9.607, 10.049], [2.243, 5.094, 19.482], [5.656, -0.117, 19.385], [2.007, 3.394, 15.995], [5.477, 10.067, 15.602], [0.427, 5.195, 23.039], [7.046, 4.966, 14.555], [5.673, 3.508, 18.056], [0.412, 1.005, 19.412], [2.178, 7.86, 21.935], [7.426, 5.196, 23.039], [0.554, 2.274, 17.878], [2.132, -0.213, 19.685], [7.427, 6.448, 21.456], [3.676, 10.161, 17.664], [9.176, 7.859, 21.938], [7.735, 7.492, 17.665], [7.424, 3.724, 21.652], [5.673, 2.608, 21.942], [0.425, 8.974, 21.652], [9.174, 4.048, 23.467], [7.427, -0.056, 23.045], [7.424, 1.198, 21.464], [9.829, 3.196, 15.626], [0.426, -0.057, 23.046], [5.68, 9.296, 23.467], [2.176, 4.046, 23.469], [2.176, 3.599, 18.021], [2.193, 2.355, 19.805], [7.429, 8.977, 21.648], [5.665, 7.552, 19.625], [7.406, 6.208, 19.3], [9.533, 6.002, 15.71], [5.671, 1.24, 23.418], [9.195, 2.293, 19.769], [2.174, 6.488, 23.407], [0.427, 6.165, 19.288], [5.676, 6.491, 23.409], [3.925, 5.196, 23.038], [9.253, 8.915, 18.235], [3.922, 3.723, 21.649], [9.174, 9.295, 23.47], [9.177, 1.238, 23.418], [2.081, 8.896, 18.244], [2.656, 0.761, 15.046], [7.456, 0.924, 19.331], [2.173, 1.236, 23.42], [0.55, 4.736, 15.364], [5.673, 4.05, 23.464], [3.914, 0.916, 19.433], [0.62, 4.928, 17.569], [4.005, 4.919, 17.504], [2.174, 2.606, 21.944], [0.426, 6.447, 21.454], [3.926, 6.448, 21.454], [2.178, 9.294, 23.465], [5.669, 5.02, 19.49], [9.178, 6.489, 23.411], [9.15, 5.147, 19.354], [2.231, 7.613, 19.819], [0.426, 1.196, 21.462], [1.974, 6.26, 15.048], [3.566, 7.507, 17.639], [9.174, 2.608, 21.943], [3.963, 6.228, 19.319], [3.923, 1.197, 21.462], [5.679, 7.86, 21.935], [7.188, 4.946, 17.45], [3.928, -0.057, 23.045], [3.93, 8.976, 21.651], [5.658, 7.259, 15.89], [7.652, 6.295, 15.877], [0.426, 3.723, 21.652], [7.678, 10.086, 17.747], [5.638, 3.712, 14.303], [4.091, 4.878, 14.464], [4.17, 0.983, 16.104], [7.747, 7.807, 14.333], [1.503, 7.456, 12.207], [3.886, 7.453, 13.906], [7.294, 2.308, 17.889], [2.741, 6.082, 12.998], [0.44, 10.163, 17.633], [5.647, 8.596, 14.086], [3.794, 6.322, 15.883], [5.592, 2.374, 19.803], [5.44, 2.65, 15.936], [9.26, -0.225, 19.692], [9.135, 3.562, 17.777], [4.153, 5.269, 11.696], [9.131, 7.617, 19.817], [0.446, 7.653, 17.929], [9.52, 8.519, 12.422], [0.664, 1.38, 15.755], [5.775, 8.903, 17.678]]}, "notes_on_the_results": {"known_limit": "Where our DFT code holds a lanthanide's 4f shell in the core, it uses pslibrary's PAW files with an added f projector. That projector was set by agreement with VASP, so a repeat in VASP isn't wholly independent. "}, "run_times": ["melt and quench of 2 cells with the learned potential PET-MAD, 64 runs (166 atoms): 2,493 to 5,575 s each on 4 vCPUs (AMD EPYC, Intel Xeon).", "r²SCAN relaxation in our DFT code, 127 runs (166 atoms): 112 to 939 s each on 16 vCPUs (AMD EPYC, Intel Xeon).", "HSE06 single point in our DFT code, 4 runs (166 atoms): 434 to 899 s each on 16 vCPUs (AMD EPYC, Intel Xeon)."]}